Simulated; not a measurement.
{"formula": "ZnTi(SO4)3", "space_group": "R3c", "property": "lattice thermal conductivity", "of": {"temperature_K": 600}, "method": {"name": "the phonons' Boltzmann equation with three-phonon, four-phonon and isotope scattering, and wave-like tunnelling between branches, on forces from r²SCAN", "program": "The DFT code, phono3py 4.13 and FourPhonon 1.3, with our own scripts for the force constants", "known_error": "In our tests near 300 K, some in PBEsol, crystals that were too anharmonic for this method or had imaginary modes came out at 0.3 to 4 times the measured value."}, "notes": ["The crystal is taken as perfectly ordered, and any mixing of its elements on one kind of site, as in a solid solution, would usually lower the conductivity, and greatly if their masses differ widely.", "An element's sites are numbered in the order in which the structure lists them.", "Wavevectors q are in the reciprocal axes of the conventional cell.", "The remaining notes are on the crystal's structure and ground state.", "The gap in r²SCAN is typically 20 to 30% too narrow, by our tests."], "caution": "Some of these results are doubtful; see the notes after them.", "structure": {"cell": {"a": 8.233, "c": 23.544}, "sites": [["Zn", "6a", 0, 0, 0.0058], ["Ti", "6a", 0, 0, 0.2018], ["S", "18b", -0.0035, 0.2861, 0.1033], ["O", "18b", 0.0785, 0.2272, 0.0591], ["O", "18b", 0.0653, 0.2146, 0.7492], ["O", "18b", 0.1208, 0.4772, 0.1209], ["O", "18b", 0.1785, 0.4498, 0.8199]], "relaxed_in": "r²SCAN", "starting_structure": "a calculated one from the Materials Project"}, "values": {"conductivity_W_per_m_K": null}, "ground_state": {"method": "r²SCAN", "program": "dft", "energy_above_hull_meV_per_atom": 0, "magnetic_order": "none"}, "notes_on_the_results": {"notes": ["The conductivity isn't settled, since the calculation gives its phonons a mean width of 18.0% of their frequencies, counting none as over 100%, which is too wide for the method, whose limit is 8%. That width may be the method's error, since the crystal has stiff bonds, with phonons up to 1339 cm⁻¹, and where such bonds swing, as in a molecular ion, this method can overstate four-phonon scattering. Without four-phonon scattering, whose calculated rates are unsure once they are so high, the mean width would be 7.0%. The fitted force constants give no imaginary phonon.", "The solution itself came to 1.18 W/(m K), as a mean over directions. That and the figures below may be far off, and count as no values. In our tests, crystals that were too anharmonic mostly came out at 0.4 to 0.9 times their measured conductivities, but CuI at 4 times. The force constants were fitted to the forces in 48 randomly displaced supercells, with Born charges found by perturbation theory with r²SCAN.", "By direction, the solution came to 1.12 W/(m K) in the plane of a and b, and 1.30 along c.", "The heat capacity is 2.60 MJ/(m³ K). In displacements as large as classical thermal motion's, the cubic forces are 19% of the harmonic ones. The strongest bonds set that figure, which says little of a loosely held atom. Over all the modes, most of which carry little heat, the phonons' widths are on average 18.0% of their frequencies, and would be 7.0% without four-phonon scattering. Four-phonon collisions make 42% of the scattering of those that carry the heat.", "Half of the heat is carried by phonons below 247 cm⁻¹, and nine tenths below 605, in a spectrum that reaches 1339 and whose widest gap runs from 669 to 907. Half is carried by free paths of over 0.41 nm, in modes that hold 4.7% of the heat capacity. Half is carried by phonons that are faster than 2.1 km/s, and half by those that live longer than 0.22 ps. These medians follow whichever modes still carry the heat, so more scattering can raise them.", "By frequency, in steps of 100 cm⁻¹ from zero, the shares of the heat are 32, 12, 15, 23, 6, 2 and 6%, with 5% above 700. By branch, counted from the lowest at each wavevector, the first 6 carry 10, 10, 6, 1, 1 and 0%, and the other 96 together 73%.", "These are the 8 modes with the largest shares of the heat on this mesh of 225 wavevectors, each with its number of equivalent wavevectors, its frequency, speed and lifetime, and their joint share: branch 2 at q = (1/5, 0, 0), ×6, 38 cm⁻¹, 4.7 km/s, 0.58 ps, 3.4%; branch 3 at q = (0, 0, 1/3), ×2, 34 cm⁻¹, 6.9 km/s, 1.6 ps, 3.0%; branch 1 at q = (1/5, 0, 1/3), ×6, 35 cm⁻¹, 4.7 km/s, 0.49 ps, 2.4%; branch 2 at q = (0, 1/5, 1/3), ×6, 31 cm⁻¹, 2.9 km/s, 0.91 ps, 1.7%; branch 1 at q = (1/5, 0, 0), ×6, 31 cm⁻¹, 3.4 km/s, 0.49 ps, 1.5%; branch 2 at q = (1/5, 0, 1/3), ×6, 40 cm⁻¹, 3.4 km/s, 0.49 ps, 1.3%; branch 3 at q = (1/5, 0, 0), ×6, 50 cm⁻¹, 4.6 km/s, 0.18 ps, 1.0%; branch 1 at q = (1/5, 0, 2/3), ×6, 34 cm⁻¹, 2.5 km/s, 0.94 ps, 1.0%. The modes nearest Γ also stand for the longer waves that the mesh misses, so their shares, and those of the lowest frequencies, depend on the mesh. The four-phonon rates are sampled at random, so the lifetime and share of a mode that is scattered mostly that way can be far off.", "It would be 25% higher without four-phonon scattering, the same with one isotope of each element, and the same by relaxation times. Tunnelling between modes gives 84% of it, or 0.99 W/(m K), which is left out of the shares of the heat above. In grains of 100 nm, whose walls scatter every phonon, it is 1.18 W/(m K), or 100% as much. That includes 0.99 W/(m K) of tunnelling, which was calculated again with the walls' scattering added to the modes' widths. Of the heat in those grains, tunnelling aside, half is carried below 248 cm⁻¹ and nine tenths below 606, and the lowest three branches carry 25%. With tunnelling, the conductivity within such a grain is 1.12 W/(m K) along a, 1.12 along b and 1.30 along c. Tunnelling isn't calculated again for the mean values without four-phonon scattering and with one isotope of each element, but is held at 0.99 W/(m K).", "By the fitted force constants, the lowest optical mode at Γ is 60 cm⁻¹, with 77% of its kinetic energy on O (41% on O3 and 16% on O2) and 20% on Zn; and the lowest mode of the waves that double the cell, at q = (1/2, 0, 1/2), is 47 cm⁻¹, moving the atoms mostly perpendicular to c, with 67% of its kinetic energy on O (21% on O2 and 21% on O3), 15% on S and 14% on Zn. A mode can be low because its atoms are heavy, so these shares needn't show which atom is held most loosely.", "At 600 K its phonons are strongly damped. Heat then also shifts their frequencies, which is left out, and can change the value by a third or more. The widths and the four-phonon share may be too high, and the conductivity too low, since the crystal has stiff bonds, with phonons up to 1339 cm⁻¹, and where such bonds swing, as in a molecular ion, this method can overstate four-phonon scattering.", "A separate calculation of its harmonic spectrum, by frozen waves, found no imaginary mode at its own wavevectors.", "The remaining notes are on the crystal's structure and ground state.", "The crystal's relaxation moved far from the starting structure."]}, "run_times": {"this_property": ["Drawing of randomly displaced supercells: 3 s on 4 vCPUs (AMD EPYC).", "r²SCAN single point, 52 runs: from 6 s (102 atoms, 2 k-points) to 45 s (170 atoms, 4 k-points) on 16 vCPUs (AMD EPYC), summing to 16 min.", "r²SCAN DFPT permittivity and Born charges with their ground state (34 atoms, 50 k-points, further k-points of its own for the field's response): 22 s on 16 vCPUs (AMD EPYC).", "phono3py and FourPhonon, phonon Boltzmann transport with three-phonon scattering and randomly sampled four-phonon processes, after a fit of force constants to given forces (34 atoms, 225 three-phonon q-points): 12 min on 16 vCPUs (AMD EPYC).", "Together these used 7.5 vCPU-hours."]}}